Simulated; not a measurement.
{"formula": "BaRhN", "space_group": "P4_2/mmc", "property": "surface energy and work function", "of": {"face": "(0 0 1)", "termination": "half a plane of Ba, with RhN at 2.14 Å beneath it as cut"}, "method": {"name": "r²SCAN on a slab", "program": "dft", "known_error": "In our r²SCAN tests, work functions were 0.2 eV too low on average and up to 0.7 (37 faces of 16 crystals), and five elements' mean surface energies within 21% of measurement; compounds' are untested."}, "notes": ["The surface stress is rough: in our test on one face of a metal, it went from 0.8 to 1.9 N/m with the mesh and the thickness.", "The cut leaves half of one plane on each side, and a face that ends in a whole plane can have very different values.", "The cut breaks 27.7 Ba–Rh (3.44 Å) and 13.9 Ba–N (2.86 Å) bonds per nm², for the two new faces together.", "The slab is bare and stoichiometric. A learned potential (PET-OMat) chose its cut and starting positions, from which r²SCAN relaxed it. A reconstruction may have been missed, and no other thickness was tried."], "caution": "Some of these results are doubtful; see the notes after them.", "values": {"surface_energy_J_per_m2": 0.92, "work_function_eV": 1.35, "tensile_surface_stress_averaged_over_directions_N_per_m": 1.1, "outer_atoms_move_out_from_slab_middle_A": {"Ba": -0.35}}, "structure": {"cell": {"a": 3.797, "c": 8.576}, "sites": [["Ba", "2e", 0, 0, 0.25], ["Rh", "2b", 0.5, 0.5, 0], ["N", "2c", 0, 0.5, 0]], "relaxed_in": "r²SCAN", "starting_structure": "a calculated one from the Open Quantum Materials Database", "slab": {"atoms": 24, "thickness_A": 17.2, "surface_cell": {"a": 5.37, "b": 5.37, "gamma": 90.0}}}, "ground_state": {"method": "r²SCAN", "program": "dft", "energy_above_hull_meV_per_atom": 32, "magnetic_order": "none"}, "notes_on_the_results": {"notes": ["Those differ slightly, which adds to the error of any difference between the runs, and can by itself fail a check.", "The remaining notes are on the crystal's structure and ground state.", "The crystal lies 32 meV per atom above another structure of this formula, one from our own calculations in space group P4/mmm."]}, "run_times": {"this_property": ["The learned potential PET-OMat, first guess at the structure, which DFT may not use (6 atoms): 8 s on 4 vCPUs (Intel Xeon).", "The learned potential PET-OMat, screening and relaxations of candidate slabs, 3 runs (at most 112 atoms): from 64 s (1 face) to 7.0 min (13 faces) on 16 vCPUs (AMD EPYC), summing to 9.2 min.", "r²SCAN relaxation in a fixed cell, 4 runs (cell with vacuum): from 32 s (24 atoms, 49 k-points, 4 steps) to 3.3 min (30 atoms, 40 k-points, 5 steps) on 16 vCPUs (Intel Xeon), summing to 8.0 min.", "r²SCAN single point (24 atoms, 121 k-points, cell with vacuum): 67 s on 16 vCPUs (Intel Xeon).", "r²SCAN single point, 6 runs: from 14 s (12 atoms, 968 k-points) to 1.8 min (48 atoms, 60 k-points, cell with vacuum) on 16 vCPUs (Intel Xeon), summing to 6.2 min.", "r²SCAN single point (6 atoms, 1,710 k-points): 47 s on 4 vCPUs (Intel Xeon).", "Together these used 6.6 vCPU-hours.", "These runs were for 4 cuts of its faces together."]}}